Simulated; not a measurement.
{"material": "amorphous SiO₂/largely crystalline HfO₂ with an oxide layer of 75% Ge and 25% Gd", "family": "dipole layers between amorphous silica and largely crystalline hafnia", "design": {"dopant": "Gd", "codopant": "Ge", "share": 75}, "added_cations_1e14_per_cm2": {"Gd": 1.81, "Ge": 5.44}, "method": "Learned potentials made this structure. NEP89 quenched the two films, and PET-MAD relaxed them, and then, with every mass set to 25 u, melted the middle of the stack at 5000 K, held it at 3200 K for 4.5 ps, cooled it to 1400 K in 9 ps and then to 100 K, and relaxed it. r²SCAN in VASP at 420 eV (PAW, Γ point, dipole correction) then relaxed it for up to 12 steps, towards 0.12 eV/Å. Atoms tagged 0 stayed where the potentials put them, and those tagged 2 moved as one body. A threshold shift is the vacuum step of a blank, which is the same stack with a layer of HfO₂, less this stack's. The learned potential is poor for open 4f shells, so it melted Y in place of Gd, and only the DFT relaxation tells the two apart. There Gd is trivalent, with its 4f electrons held in the core, so their levels are left out of the gap. Our DFT code has no PAW file of Eu, Gd or Yb with 4f in the core, so VASP calculated these cells. The undoped ones are our DFT code's.", "check_against_measurements": "This method missed its check: for six elements, differences between mean shifts were 0.32 V off, where 0.25 was allowed and predicting no change gives 0.44. That supports a large change's direction, and not its size. The other quantities are unchecked. Measured with Gd alone, in other stacks: about −0.35 V from a cap of unknown dose, though +0.11 V without the gate's silicon overlayer (Caraveo-Frescas et al., Applied Physics Letters, 2012). No measured shift was compared for Ge.", "limits": "There is no silicon channel, gate metal or fixed charge, and the layer was put at the interface by hand. The potentials have no explicit long-range electrostatics. PET-MAD's energies favour large dipoles more than r²SCAN's do, so it probably exaggerates differences between layers. The slab's free faces can set its gap. The melt's height is fixed by an assumed volume for each oxide, which the added thickness mostly repeats.", "note": "This is one small glass. Its step scatters from glass to glass by 0.6 to 1.2 V, depending on the layer, so only the mean of many is a prediction. A state's shares are of its weight inside VASP's PAW spheres, and another division would give other shares.", "zero_of_the_shifts": "The blank only adds HfO₂ to HfO₂, which should shift nothing, yet its vacuum step lies 0.26 ± 0.05 V from that of the stack with no layer, for an unknown cause. So the zero of these shifts is unsure by about that much, and those from the blank were mostly more negative than the measured ones. This layer's mean shift is negative from the blank and positive from the stack with no layer, so the calculation doesn't show which way it moves a threshold.", "threshold_shift_of_all_cells_V": {"mean": -0.176, "standard_error": 0.08, "cells": 125, "mean_from_the_stack_with_no_layer": 0.092}, "r2SCAN": {"vacuum_step_hafnia_less_silica_eV": -0.457, "slab_gap_eV": 3.611, "highest_filled_state_shares": {"O": 0.93, "Si": 0.0, "Hf": 0.07, "Ge": 0.0, "Gd": 0.0}, "lowest_empty_state_shares": {"O": 0.45, "Si": 0.07, "Hf": 0.14, "Ge": 0.3, "Gd": 0.05}, "threshold_shift_V": -0.714, "largest_force_left_eV_per_angstrom": 0.16, "dopants": {"Gd": {"effective_coordination_number": 4.58, "oxygen_bond_angstrom": 2.269, "share_of_its_oxygens_on_Si": 0.2, "share_of_its_oxygens_on_Hf": 0.8}, "Ge": {"effective_coordination_number": 4.71, "oxygen_bond_angstrom": 1.816, "share_of_its_oxygens_on_Si": 0.25, "share_of_its_oxygens_on_Hf": 0.71}}, "Si_O_Si_bridges": 44, "oxygens_on_one_Si": 8, "O_O_bonds": 0}, "structure_from_the_learned_potentials": {"cell_angstrom": [10.5, 10.5, 29.0], "elements": "O O O O O Si Si O O O O O O O Si O O Si O O O Si Si Si Si O O Si O O O Si O Si O O O O O O O Si O O O Si O Si O O Si Si O O Si O Si O O Si Si O O O Si O Si O O Si O Si Hf Hf Hf Hf Hf O O O O Hf O O Hf O Hf Hf Hf O O O O Hf O Hf O O O O O O O O O O O O O O O Hf Hf O Hf O Hf O O O Hf O Hf O O O O Hf O Hf O Hf Hf Hf O O O O O O O O O Hf O O O Ge Ge O O O O Ge Gd Ge O O O O Gd O O O Ge Ge O", "tags": "11101111001111100001111010001011000001101101100001000001001011000110000121212121212221212211122211122221221121121221221211112211111121221221221111111111111111111111111", "positions_angstrom": [[3.553, 8.304, 12.274], [2.341, 7.436, 10.222], [2.203, 4.502, 9.947], [6.349, 4.383, 5.694], [6.659, 8.992, 9.172], [3.318, 6.876, 11.402], [1.988, 4.36, 11.558], [4.587, 6.076, 10.806], [3.03, 7.819, 6.046], [0.044, 4.913, 8.424], [0.162, 0.031, 10.108], [8.444, 2.688, 12.219], [7.514, 0.491, 10.656], [4.276, 1.92, 10.072], [3.004, 9.807, 11.854], [4.617, 9.996, 6.214], [5.6, 1.878, 5.7], [1.66, 4.864, 8.48], [2.139, 3.711, 7.448], [7.126, 3.494, 16.982], [6.841, 5.393, 11.832], [7.002, 5.639, 13.465], [2.464, 8.752, 9.295], [7.954, 4.515, 5.958], [6.043, 5.362, 10.416], [3.749, 8.804, 8.395], [10.024, 2.492, 7.38], [2.183, 3.877, 5.827], [6.061, 3.751, 9.904], [4.959, 3.397, 7.773], [1.502, 9.95, 12.533], [9.845, 2.964, 11.403], [3.728, 3.622, 5.397], [8.817, 10.15, 6.094], [9.662, 0.844, 5.362], [1.021, 2.878, 5.232], [1.15, 9.013, 8.392], [6.967, 4.228, 14.271], [6.589, 6.352, 9.231], [2.187, 6.271, 7.885], [0.376, 4.178, 11.807], [4.152, 2.068, 11.684], [5.723, 0.973, 8.172], [9.098, 8.741, 9.795], [2.776, 9.984, 10.294], [6.803, 7.678, 8.245], [1.872, 5.429, 5.419], [10.202, 9.527, 8.876], [5.679, 7.827, 7.076], [3.836, 0.594, 12.358], [5.149, 3.364, 6.145], [10.038, 2.383, 5.752], [9.385, 9.998, 7.595], [8.171, 4.303, 7.573], [5.798, 0.552, 6.59], [5.642, 2.393, 12.272], [9.48, 3.697, 8.321], [8.848, 3.365, 5.212], [0.324, 1.747, 11.854], [4.233, 8.568, 6.881], [7.682, 9.362, 10.356], [9.362, 3.117, 9.844], [7.244, 10.468, 6.211], [8.555, 5.945, 5.441], [9.135, 7.288, 6.161], [3.004, 3.163, 12.046], [5.358, 2.465, 8.997], [8.223, 7.359, 7.52], [0.26, 7.228, 6.338], [1.817, 6.752, 6.374], [8.934, 8.699, 5.359], [0.21, 0.156, 11.726], [0.964, 1.34, 23.352], [5.053, 4.861, 19.636], [3.558, 3.09, 22.267], [10.25, 8.561, 19.547], [8.806, 6.59, 22.244], [4.179, 3.09, 20.107], [2.442, 4.839, 21.972], [9.082, 6.873, 20.014], [7.687, 4.841, 21.959], [3.4, 3.605, 16.409], [4.929, 3.094, 23.741], [7.371, 10.084, 23.777], [6.223, 1.338, 23.363], [8.928, 10.304, 20.116], [3.559, 6.592, 22.264], [9.181, 7.048, 15.281], [8.804, 10.09, 22.243], [2.115, 3.088, 23.788], [4.385, 4.921, 17.726], [6.499, 10.047, 16.63], [4.39, 7.956, 17.793], [6.223, 4.84, 23.361], [10.173, 3.09, 23.719], [0.968, 4.837, 23.354], [2.75, 7.15, 16.026], [1.913, 4.851, 17.616], [0.733, 2.416, 18.847], [4.968, 1.346, 21.782], [4.969, 8.34, 21.78], [7.372, 6.59, 23.775], [2.114, 6.59, 23.781], [3.778, 10.016, 20.148], [7.688, 8.339, 21.956], [10.215, 1.343, 21.762], [6.661, 1.692, 18.858], [7.732, 6.722, 16.666], [10.216, 8.344, 21.764], [1.572, 10.107, 16.459], [3.767, 1.354, 18.035], [6.225, 8.337, 23.359], [7.97, 6.071, 18.61], [7.371, 3.091, 23.777], [0.967, 8.341, 23.352], [6.264, 6.744, 19.451], [3.556, 10.093, 22.264], [4.927, 10.093, 23.736], [3.71, 6.511, 20.012], [2.113, 10.09, 23.785], [5.703, 0.717, 15.191], [1.296, 7.646, 18.758], [4.908, 1.191, 19.648], [9.006, 1.477, 17.989], [10.174, 6.591, 23.718], [4.928, 6.592, 23.74], [9.6, 3.364, 15.588], [4.995, 8.351, 19.669], [2.44, 5.784, 12.235], [2.797, 6.616, 18.09], [7.453, 1.644, 14.93], [0.236, 3.765, 17.203], [8.805, 3.091, 22.244], [1.871, 0.903, 17.865], [2.44, 1.342, 21.969], [10.216, 4.838, 21.766], [9.186, 4.43, 18.266], [2.443, 8.344, 21.971], [4.966, 4.845, 21.781], [0.756, 10.468, 19.371], [10.172, 10.096, 23.718], [7.687, 1.339, 21.966], [8.998, 8.769, 17.99], [7.758, 10.354, 18.208], [6.955, 4.373, 19.345], [6.729, 0.146, 13.192], [0.69, 7.438, 14.426], [7.905, 2.996, 18.566], [7.153, 1.52, 12.096], [8.872, 2.701, 20.145], [8.551, 6.163, 13.713], [9.454, 10.116, 12.573], [0.048, 5.746, 16.173], [10.046, 1.353, 19.768], [2.325, 9.073, 14.907], [7.875, 3.249, 15.427], [7.396, 8.518, 11.728], [5.974, 6.697, 14.118], [1.761, 2.458, 16.52], [8.17, 8.749, 14.716], [5.712, 7.928, 15.904], [6.257, 9.822, 19.432], [2.507, 4.668, 14.927], [4.547, 2.26, 15.501], [1.544, 6.082, 15.255], [7.977, 9.36, 13.144], [4.501, 9.543, 14.912]]}, "structure_after_r2SCAN": {"cell_angstrom": [10.5, 10.5, 29.0], "elements": "O O O O O Si Si O O O O O O O Si O O Si O O O Si Si Si Si O O Si O O O Si O Si O O O O O O O Si O O O Si O Si O O Si Si O O Si O Si O O Si Si O O O Si O Si O O Si O Si Hf Hf Hf Hf Hf O O O O Hf O O Hf O Hf Hf Hf O O O O Hf O Hf O O O O O O O O O O O O O O O Hf Hf O Hf O Hf O O O Hf O Hf O O O O Hf O Hf O Hf Hf Hf O O O O O O O O O Hf O O O Ge Ge O O O O Ge Gd Ge O O O O Gd O O O Ge Ge O", "tags": "11101111001111100001111010001011000001101101100001000001001011000110000121212121212221212211122211122221221121121221221211112211111121221221221111111111111111111111111", "positions_angstrom": [[3.505, 8.285, 12.266], [2.333, 7.421, 10.207], [2.213, 4.501, 9.938], [6.349, 4.383, 5.694], [6.681, 9.001, 9.162], [3.305, 6.856, 11.389], [1.992, 4.325, 11.546], [4.568, 6.062, 10.785], [3.03, 7.819, 6.046], [0.044, 4.913, 8.424], [0.13, 0.01, 10.133], [8.395, 2.782, 12.148], [7.579, 0.424, 10.826], [4.247, 1.89, 10.056], [2.953, 9.793, 11.852], [4.617, 9.996, 6.214], [5.6, 1.878, 5.7], [1.66, 4.864, 8.48], [2.139, 3.711, 7.448], [6.997, 2.873, 16.618], [6.846, 5.37, 11.739], [6.939, 5.637, 13.349], [2.46, 8.746, 9.293], [7.954, 4.515, 5.958], [6.012, 5.343, 10.361], [3.749, 8.804, 8.395], [10.024, 2.492, 7.38], [2.183, 3.877, 5.827], [6.017, 3.741, 9.886], [4.959, 3.397, 7.773], [1.439, 9.89, 12.516], [9.817, 2.95, 11.398], [3.728, 3.622, 5.397], [8.817, 10.15, 6.094], [9.662, 0.844, 5.362], [1.021, 2.878, 5.232], [1.15, 9.013, 8.392], [6.796, 4.269, 14.216], [6.548, 6.341, 9.184], [2.187, 6.271, 7.885], [0.39, 4.137, 11.787], [4.149, 2.031, 11.675], [5.723, 0.973, 8.172], [9.108, 8.711, 9.765], [2.753, 9.978, 10.291], [6.803, 7.678, 8.245], [1.872, 5.429, 5.419], [10.202, 9.527, 8.876], [5.679, 7.827, 7.076], [3.76, 0.582, 12.369], [5.149, 3.364, 6.145], [10.038, 2.383, 5.752], [9.385, 9.998, 7.595], [8.171, 4.303, 7.573], [5.798, 0.552, 6.59], [5.626, 2.297, 12.252], [9.48, 3.697, 8.321], [8.848, 3.365, 5.212], [0.222, 1.693, 11.906], [4.233, 8.568, 6.881], [7.704, 9.339, 10.369], [9.394, 3.086, 9.819], [7.244, 10.468, 6.211], [8.555, 5.945, 5.441], [9.135, 7.288, 6.161], [3.006, 3.137, 12.01], [5.336, 2.45, 9.002], [8.223, 7.359, 7.52], [0.26, 7.228, 6.338], [1.817, 6.752, 6.374], [8.934, 8.699, 5.359], [0.115, 0.105, 11.76], [0.869, 1.243, 23.065], [4.942, 4.75, 19.383], [3.464, 2.994, 21.98], [10.175, 8.418, 19.282], [8.712, 6.494, 21.957], [4.105, 2.975, 19.86], [2.347, 4.742, 21.685], [8.986, 6.748, 19.755], [7.592, 4.744, 21.672], [3.294, 3.333, 16.262], [4.835, 2.998, 23.454], [7.277, 9.988, 23.49], [6.129, 1.242, 23.076], [8.812, 10.161, 19.846], [3.465, 6.495, 21.977], [9.144, 6.943, 15.218], [8.71, 9.993, 21.956], [2.021, 2.991, 23.501], [4.259, 4.745, 17.491], [6.514, 10.066, 16.326], [4.245, 7.798, 17.547], [6.129, 4.743, 23.074], [10.079, 2.993, 23.432], [0.873, 4.741, 23.067], [2.635, 6.92, 15.818], [1.802, 4.615, 17.44], [0.665, 2.281, 18.651], [4.874, 1.25, 21.495], [4.874, 8.244, 21.493], [7.278, 6.494, 23.488], [2.02, 6.494, 23.494], [3.674, 9.953, 19.814], [7.593, 8.243, 21.669], [10.121, 1.247, 21.475], [6.63, 1.479, 18.728], [7.635, 6.528, 16.518], [10.122, 8.247, 21.477], [1.5, 9.889, 16.441], [3.695, 1.464, 17.753], [6.131, 8.241, 23.072], [7.86, 5.888, 18.416], [7.277, 2.995, 23.49], [0.873, 8.244, 23.065], [6.147, 6.596, 19.201], [3.462, 9.997, 21.976], [4.833, 9.997, 23.448], [3.597, 6.389, 19.747], [2.018, 9.994, 23.498], [5.566, 0.585, 14.923], [1.178, 7.446, 18.51], [4.821, 1.102, 19.386], [8.975, 1.317, 17.738], [10.08, 6.495, 23.431], [4.833, 6.495, 23.453], [9.522, 3.19, 15.294], [4.859, 8.211, 19.398], [2.435, 5.759, 12.229], [2.675, 6.405, 17.84], [7.356, 1.64, 14.235], [0.145, 3.568, 16.953], [8.71, 2.994, 21.957], [1.822, 0.771, 17.737], [2.346, 1.246, 21.682], [10.122, 4.742, 21.479], [8.995, 4.232, 17.891], [2.348, 8.247, 21.684], [4.872, 4.748, 21.494], [0.666, 10.318, 19.185], [10.077, 9.999, 23.43], [7.593, 1.243, 21.679], [8.954, 8.629, 17.698], [7.716, 10.207, 17.964], [6.79, 4.186, 18.96], [6.502, -0.174, 13.113], [0.582, 7.266, 14.265], [7.801, 2.796, 18.274], [7.189, 1.479, 12.36], [8.776, 2.601, 19.869], [8.489, 6.094, 13.654], [9.397, 10.009, 12.642], [-0.029, 5.545, 15.999], [9.945, 1.227, 19.523], [2.201, 8.909, 14.79], [7.81, 3.141, 15.095], [7.44, 8.346, 11.646], [5.895, 6.732, 13.912], [1.605, 2.217, 16.309], [8.117, 8.608, 14.688], [5.704, 7.849, 15.764], [6.144, 9.607, 19.045], [2.353, 4.408, 14.756], [4.421, 2.136, 15.185], [1.442, 5.863, 15.018], [7.88, 9.191, 13.101], [4.369, 9.479, 14.851]]}, "run_times": ["melt and quench of 2 cells with the learned potential PET-MAD, 64 runs (167 atoms): 2,115 to 6,260 s each on 4 vCPUs (AMD EPYC, Intel Xeon).", "r²SCAN relaxation in VASP, 127 runs (167 atoms): 898 to 16,058 s each on 16 vCPUs (AMD EPYC, Intel Xeon).", "HSE06 single point in VASP, 4 runs (167 atoms): 1,691 to 2,529 s each on 16 vCPUs (AMD EPYC).", "r²SCAN relaxation in VASP, with no result as it passed its time limit: 24,004 s on 16 vCPUs (AMD EPYC)."]}